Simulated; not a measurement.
{"title": "On bare bixbyite Y₂O₃(111), one Y atom takes 1 dmae", "sort": "removal by an acid", "process": "A model of a step in thermal atomic layer etching. Materials and reagents are varied systematically, so this pair needn't be a known or workable etch.", "surface": "bare bixbyite Y₂O₃(111). The reacting atom is one of the top Y atoms, chosen for its low coordination. It starts with 5 O as neighbours.", "notation": "Each energy is that of its equation's right side less the left, so it's negative where energy is released. What isn't in square brackets is a gas. dmae is 2-dimethylaminoethoxide.", "series": [{"series": "On oxides, a metal atom takes 1 dmae", "what_changes": "the surface", "here": "bare bixbyite Y₂O₃(111)"}, {"series": "On the (111) face of a bixbyite oxide, a metal atom takes 1 dmae", "what_changes": "the compound", "here": "Y₂O₃"}, {"series": "On bare bixbyite Y₂O₃(111), one Y atom takes 1 of an anionic ligand", "what_changes": "the ligand", "here": "dmae"}, {"series": "On bare bixbyite Y₂O₃(111), one Y atom takes one dmae after another", "what_changes": "their number", "here": 1}], "method": {"slab": "The slab was cut from the bulk crystal, with 3 trilayers, of which the lowest is held. Its back is bare and relaxed. For this record DFT relaxed all but the 40 held atoms of the slab's 120 (Y₄₈O₇₂), in a periodic cell of 14.97 by 14.97 Å at 120° (1.94 nm²) that is 27.5 Å high.", "dft": "Plane-wave PAW DFT in our DFT code, with a cutoff of 570 eV (around which the plane waves fade out), the Γ point alone, Gaussian smearing of 0.02 eV and a dipole correction. Each gas is one molecule in a box, at the same cutoff. Structures were converged on r²SCAN+rVV10's own forces, to 0.03 eV/Å unless a doubt says otherwise, by our optimiser, in which a learned potential only chooses the next point. Each energy is then a single point with a search for lower electronic states, magnetic ones included. The values in HSE06-D3(BJ), rev-vdW-DF2, RPBE and ωB97M-V are such single points on r²SCAN+rVV10's structures, and not those methods' own minima or saddles. RPBE has no dispersion term, so can put a state that dispersion binds, as it does a large adsorbed molecule, far too high.", "search": "Each changed surface was searched with the potential PET-MAD-S 1.6, learned from r²SCAN without spin, with D3(BJ) added, in 432 relaxations from random starts, short hot dynamics, ligands placed anew, hops of anions and hops of protons. Only forms in which every ligand is whole and bonded to the reacting atom, and no other metal atom has moved by over 1.6 Å, were counted. Those counts include a deeper search, from new starts and with more moves of anions, for the surface with 1 dmae on its Y atom and 1 H on its O atoms. Molecules' shapes and spins were searched with the learned potential OrbMol-v2. DFT relaxed the lowest one or few of each, and its own lowest is given. A lower form may exist."}, "known_errors": ["This sort missed our check against whether acetylacetone etches oxide powders continuously, a little or not at all, which tests only an order. Over 9 cases, the energy of an atom's whole removal from one flat face in r²SCAN+rVV10 put 7 of 20 like pairs (35%) in the measured order, where the mark was 75% and chance gives 50%. So these energies alone don't tell which oxides an acid etches. No other acid was tested. Split afterwards, 4 of 6 pairs of one valence were right, but only 3 of the other 14. The likely reason is that these energies lack the entropy of the gas that is used up, and so favour a metal that takes more ligands.", "A search with twice the effort and another seed led DFT to a form of one of the changed surfaces over 0.1 eV lower in 11 of 46 repeated cases (by up to 1.33 eV). Those repeats were made without any deeper search. On halides, slabs with 1.5 to 2.1 times the atoms changed 12 cases' energies by 0.076 eV on average (2.1% of their mean size), and by at most 0.22. VASP, on the same structures and where it found the same total moments, changed 26 cases' energies by 0.035 eV on average (1.3% of their mean size), and by at most 0.18. A finer k-mesh changed 24 cases' energies by 0.007 eV on average (0.2% of their mean size), and by at most 0.08.", "With two or more ligands on the atom, one search alone can miss a far lower form. ", "Molecules and crystals passed our check of the changes between like cases, against measured or tabulated enthalpies, which include the vibrations that these energies lack. r²SCAN+rVV10's mean errors, with their shares of the enthalpies' mean size, were 0.17 eV (5%) for 19 sublimations of halides, 0.10 eV (9%) for 13 gaseous dimers and adducts, 0.31 eV (33%) for 9 gas reactions that each exchange two to four F for Cl (half of it from InF₃ alone) and 0.33 eV (35%) for 4 reactions that form gaseous acetylacetonates. In the first two groups its values mostly lie above the enthalpies. On r²SCAN+rVV10's structures the four shares were 4, 8, 50 and 52% in HSE06-D3(BJ); 11, 10, 39 and 46% in rev-vdW-DF2; 43, 42, 41 and 53% in RPBE; 4, 5, 35 and 24% in ωB97M-V.", "Energies are electronic ones, extrapolated to no smearing, with no zero-point, thermal or entropy terms and no spin–orbit coupling. They hold for this slab and coverage, and the slab's size wasn't varied for this case.", "These are differences between minima. No barrier was calculated, nor any decomposition of the ligands, and each gas is the one written molecule, though some would condense or form larger ones."], "values": [{"quantity": "energy to take up the last ligand from its acid", "definition": "[the starting surface] + Hdmae → [the surface with 1 dmae on its Y atom and 1 H on its O atoms]", "eV": {"r²SCAN+rVV10": -3.03, "HSE06-D3(BJ)": -3.0, "rev-vdW-DF2": -2.74, "RPBE": -1.54, "ωB97M-V": -3.19}, "agreement": "The 4 methods with dispersion agree on the sign, and span 0.45 eV, or 15% of r²SCAN+rVV10's value. RPBE, without dispersion, has the same sign as r²SCAN+rVV10."}], "notes": ["In the search for the surface with 1 dmae on its Y atom and 1 H on its O atoms, the learned potential met a form 0.18 eV below its own lowest, in which a ligand was no longer bonded to the reacting atom, and which DFT didn't calculate. That form was passed over, so the state may be metastable.", "With 1 dmae, 1 of the surface's own O has changed site. That state's energy includes this, on which the methods can differ much."], "states": {"about": "All of these are r²SCAN+rVV10's, unless a key names another method. An atom's number is its place in the cell, and a bonded neighbour is any atom within about 1.3 times the sum of the covalent radii. A slab's gap and edges are those of the whole thin slab at its k-points, surface states and underside included, so they aren't the material's own. The dipole is the whole cell's, and is positive where its positive end is on top. Numbers differ from state to state. Positions are those of the reacting atom, its ligands and their bonded neighbours, or of the atoms around a vacancy, with the vacuum along +z.", "each": [{"state": "the starting surface", "formula": "Y₄₈O₇₂", "bonded_neighbours_Å": {"Y106": "O115 2.18, O80 2.20, O111 2.24, O109 2.24, O88 2.40"}, "bonds_that_tie_it_to_the_surface_Å": {"Y106": [2.18, 2.2, 2.24, 2.24, 2.4]}, "bader_charges_e": {"Y106": 2.19}, "gap_eV": {"r²SCAN+rVV10": 3.51, "HSE06-D3(BJ)": 4.38}, "band_edges_from_the_vacuum_eV": {"r²SCAN+rVV10": {"highest_filled": -5.7, "lowest_empty": -2.19}, "HSE06-D3(BJ)": {"highest_filled": -6.37, "lowest_empty": -1.99}}, "dipole_e_Å": 0.0, "positions_Å": "O80 9.28 3.36 11.06; O88 9.46 0.75 12.39; Y106 9.36 3.00 13.22; O109 7.29 2.23 13.59; O111 9.39 5.20 13.59; O115 11.37 2.33 13.72"}, {"state": "the surface with 1 dmae on its Y atom and 1 H on its O atoms", "formula": "Y₄₈C₄H₁₁NO₇₃", "other_starts_relaxed_by_dft_lie_higher_by_eV": [0.1, 0.27, 0.35, 0.37], "bonded_neighbours_Å": {"Y106": "O109 2.16, O80 2.24, O111 2.25, O88 2.30, O122 2.41, N125 2.61", "H121": "O115 0.96"}, "bonds_that_tie_it_to_the_surface_Å": {"Y106": [2.16, 2.24, 2.25, 2.3]}, "ligands'_bonds_to_metal_atoms_Å": ["dmae: O122–Y98 2.45, O122–Y103 2.45, O122–Y106 2.41, N125–Y106 2.61"], "rise_from_its_starting_place_Å": 0.05, "bader_charges_e": {"Y106": 2.2, "O122": -1.3, "N125": -1.08, "sum over the ligands": -0.8}, "gap_eV": {"r²SCAN+rVV10": 3.48, "HSE06-D3(BJ)": 4.35}, "band_edges_from_the_vacuum_eV": {"r²SCAN+rVV10": {"highest_filled": -5.21, "lowest_empty": -1.73}, "HSE06-D3(BJ)": {"highest_filled": -5.86, "lowest_empty": -1.51}}, "dipole_e_Å": 0.52, "positions_Å": "O80 9.27 3.41 11.07; O88 9.57 0.91 12.37; Y98 13.40 3.10 12.94; Y103 11.43 -0.01 13.29; Y106 9.25 3.00 13.27; O109 7.27 2.18 13.58; O111 9.38 5.22 13.59; O115 9.51 -1.12 14.37; H121 9.49 -1.31 15.31; O122 11.40 2.29 14.11; C123 11.70 2.46 15.49; C124 10.72 3.40 16.16; N125 9.33 3.04 15.88; C126 8.97 1.73 16.43; C127 8.43 4.05 16.42; H128 12.71 2.86 15.64; H129 11.71 1.48 15.99; H130 10.88 4.40 15.76; H131 10.91 3.42 17.25; H132 9.14 1.69 17.52; H133 9.55 0.94 15.95; H134 7.92 1.54 16.22; H135 8.48 4.09 17.52; H136 8.71 5.02 16.01; H137 7.40 3.83 16.13"}, {"state": "Hdmae", "formula": "C₄H₁₁NO", "bonded_neighbours_Å": {"H1": "O2 0.97"}, "bader_charges_e": {"H1": 0.57, "O2": -1.14, "N5": -1.05}}]}, "run_times": ["r²SCAN+rVV10 relaxation in our DFT code, with the learned potential PET-MAD choosing the steps, 6 runs (120 to 137 atoms): 65 to 233 s each on 16 vCPUs (AMD EPYC, Intel Xeon).", "r²SCAN+rVV10 single point in our DFT code, with a search for lower electronic states, 6 runs (120 to 137 atoms): 198 to 371 s each on 16 vCPUs (AMD EPYC, AMD EPYC 9755, Intel Xeon, Intel Xeon 6975P-C, Intel Xeon Platinum 8488C).", "search for low forms with the learned potential PET-MAD and D3(BJ), 4 runs (122 to 137 atoms): 1,644 to 3,823 s each on 16 vCPUs (AMD EPYC).", "search for low forms with the learned potential PET-MAD and D3(BJ) (120 atoms): 2,345 s on 32 vCPUs (AMD EPYC).", "rev-vdW-DF2 single point in our DFT code, with a search for lower electronic states, 2 runs (120 to 137 atoms): 75 to 131 s each on 16 vCPUs (AMD EPYC, Intel Xeon 6975P-C).", "RPBE single point in our DFT code, with a search for lower electronic states, 2 runs (120 to 137 atoms): 60 to 138 s each on 16 vCPUs (AMD EPYC, Intel Xeon Platinum 8488C).", "HSE06-D3(BJ) single point in our DFT code, with a search for lower electronic states (120 atoms): 18 s on one H200.", "ωB97M-V single point in our DFT code, with a search for lower electronic states (120 atoms): 44 s on one H200.", "HSE06-D3(BJ) single point in our DFT code, with a search for lower electronic states (137 atoms): 33 s on one H100.", "ωB97M-V single point in our DFT code, with a search for lower electronic states (137 atoms): 62 s on one H100.", "search for a molecule's low forms with the learned potential OrbMol-v2 (17 atoms): 43 s on 8 vCPUs (AMD EPYC).", "r²SCAN+rVV10 relaxation of a molecule in our DFT code, with the learned potential OrbMol-v2 choosing the steps (17 atoms): 22 s on 16 vCPUs (AMD EPYC).", "r²SCAN+rVV10 single point of a molecule in our DFT code, with a search for lower electronic states (17 atoms): 51 s on 8 vCPUs (AMD EPYC).", "rev-vdW-DF2 single point of a molecule in our DFT code, with a search for lower electronic states (17 atoms): 31 s on 8 vCPUs (AMD EPYC).", "RPBE single point of a molecule in our DFT code, with a search for lower electronic states (17 atoms): 18 s on 8 vCPUs (AMD EPYC).", "HSE06-D3(BJ) single point of a molecule in our DFT code, with a search for lower electronic states (17 atoms): 17 s on one H200.", "ωB97M-V single point of a molecule in our DFT code, with a search for lower electronic states (17 atoms): 19 s on one H200."]}